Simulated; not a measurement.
{"material": "amorphous La₀.₇Ga₀.₃O₁.₅ on 4H-SiC", "family": "amorphous insulators on GaN and silicon carbide", "design": {"channel": "4H-SiC", "host": "La", "guest": "Ga", "share": 0.3, "nitrogen": 0}, "what": "one cell of amorphous La₀.₇Ga₀.₃O₁.₅", "formula": "Ga12La28O60", "method": "Quenched from the melt with the learned potential PET-MAD, which also gave the vibrations, and relaxed with its cell in r²SCAN (our DFT code). The gap with vibrations is from one snapshot, so its difference from the gap at rest is noisy. A gap is at Γ. It passes over one filled level for every 20 anions, and up to as many empty ones that are spread over fewer than ten atoms. The optical permittivity is from r²SCAN in VASP.", "check_against_measurements": {"summary": "Barriers for holes were compared with 18 photoemission values from three groups, mostly of simple oxides on GaN. A change of insulator within one group's values was 0.63 eV off, against 1.03 eV for predicting no change, but among the metal oxides alone it was hardly better than predicting no change. Barriers for electrons failed the same check (1.6 eV off, no better than no change), and oxynitrides, the interface's own dipole and the other properties are unchecked.", "properties": {"barrier for holes": {"bar": "missed, with an error in a change of 0.63 eV, where 0.5 was allowed and predicting no change gives 1.03", "least_change_taken_as_resolved": "0.65 eV"}}, "failed": {"barrier for electrons": "an error in a change of 1.63 eV, against a bar of 0.50 and 1.60 for predicting no change"}}, "known_limit": "Against 12 measured cases on GaN and SiC, ten of this method's conduction edges were within about 0.8 eV, as often high as low. MgO's was about 3 eV too low, and that of an oxide of Al and Ti 1.5 eV too high. So a change in the barrier for electrons between insulators was no better than predicting none.", "caveats": ["By our own rule, a cell is partly crystallised if its cations' strongest Bragg peak is over half a perfect crystal's. Glassy ones have 0.15 to 0.4 of it, and some lie between.", "The hybrid's gaps of these glasses can miss those of real films by about 2 eV either way. Silica's is 9.9 eV against a measured 8.9 (Afanas'ev and Stesmans, 2000), and MgO's barriers on GaN are 2.3 eV for holes and 0.1 for electrons, against a measured 1.2 and 2.8 (Supardan and colleagues, 2019)."], "quench_ps": 14.4, "partly_crystallised": false, "density_g_cm3": 5.692, "optical_permittivity_zz": 3.894, "gap_ev": {"r2scan": 3.852, "hse06": 4.856, "dielectric_dependent_pbe0": 5.651, "dielectric_dependent_pbe0_with_vibrations": 5.519}, "cations": {"Ga": {"anions_around": 4.0, "median_bond_angstrom": 1.855}, "La": {"anions_around": 6.321, "median_bond_angstrom": 2.47}}, "largest_force_left_ev_angstrom": 0.014, "structure_from_learned_potential": {"lattice_angstrom": [[11.795, 0.0, 0.0], [0.0, 11.795, 0.0], [0.0, 0.0, 11.795]], "sites_fractional": [["O", 0.6124, 0.5412, 0.2712], ["Ga", 0.0973, 0.6162, 0.2546], ["La", 0.4856, 0.0265, 0.1281], ["O", 0.3667, 0.1599, 0.0339], ["Ga", 0.4815, 0.9547, 0.3826], ["O", 0.4142, 0.7316, 0.6107], ["La", 0.3633, 0.1546, 0.8095], ["Ga", 0.9917, 0.1004, 0.4134], ["O", 0.1098, 0.7761, 0.9269], ["La", 0.4762, 0.4384, 0.3943], ["La", 0.9314, 0.695, 0.9862], ["O", 0.0244, 0.0259, 0.551], ["O", 0.8496, 0.1097, 0.8559], ["O", 0.3752, 0.4462, 0.2101], ["O", 0.8251, 0.3945, 0.3781], ["La", 0.7857, 0.5919, 0.375], ["O", 0.5691, 0.1555, 0.824], ["O", 0.6416, 0.6214, 0.5213], ["La", 0.1805, 0.8827, 0.1863], ["O", 0.1705, 0.3062, 0.1367], ["O", 0.6053, 0.8599, 0.6677], ["La", 0.7351, 0.7004, 0.6891], ["O", 0.5623, 0.8244, 0.4076], ["O", 0.6488, 0.66, 0.8706], ["O", 0.0883, 0.5301, 0.9723], ["O", 0.3854, 0.922, 0.7799], ["O", 0.897, 0.5727, 0.5479], ["O", 0.5925, 0.9301, 0.9718], ["O", 0.5954, 0.034, 0.3126], ["La", 0.2311, 0.319, 0.5541], ["La", 0.206, 0.8218, 0.7588], ["La", 0.7538, 0.4632, 0.8409], ["O", 0.2122, 0.8608, 0.5481], ["O", 0.8266, 0.2745, 0.1512], ["O", 0.4088, 0.638, 0.3905], ["O", 0.9523, 0.5866, 0.2139], ["La", 0.3943, 0.6585, 0.1945], ["O", 0.095, 0.6967, 0.6428], ["La", 0.9938, 0.9946, 0.9536], ["La", 0.4174, 0.4903, 0.7441], ["O", 0.5959, 0.447, 0.7205], ["O", 0.1658, 0.1924, 0.9014], ["O", 0.3097, 0.2971, 0.3806], ["La", 0.9988, 0.8276, 0.5145], ["Ga", 0.2103, 0.177, 0.0514], ["O", 0.4007, 0.291, 0.6714], ["La", 0.6969, 0.9981, 0.7843], ["La", 0.6642, 0.5801, 0.0867], ["Ga", 0.4524, 0.8843, 0.6436], ["O", 0.1608, 0.4922, 0.3292], ["La", 0.242, 0.652, 0.4993], ["La", 0.1239, 0.3759, 0.8527], ["O", 0.5794, 0.2052, 0.1365], ["La", 0.7248, 0.2079, 0.0056], ["O", 0.8419, 0.7992, 0.3913], ["O", 0.7908, 0.0202, 0.0842], ["La", 0.9273, 0.3617, 0.5319], ["La", 0.7169, 0.9442, 0.4923], ["O", 0.1284, 0.7356, 0.3498], ["O", 0.8028, 0.3225, 0.6929], ["O", 0.3045, 0.6573, 0.8627], ["O", 0.1997, 0.6661, 0.1344], ["La", 0.8689, 0.9144, 0.2376], ["Ga", 0.7346, 0.886, 0.0186], ["O", 0.3513, 0.967, 0.2968], ["O", 0.6323, 0.3937, 0.9853], ["Ga", 0.515, 0.7014, 0.4883], ["O", 0.997, 0.8561, 0.1108], ["La", 0.4778, 0.7659, 0.9173], ["Ga", 0.0848, 0.09, 0.6809], ["La", 0.6035, 0.2594, 0.6407], ["Ga", 0.9964, 0.5812, 0.6718], ["Ga", 0.1922, 0.6473, 0.9732], ["La", 0.9598, 0.4059, 0.1185], ["O", 0.1438, 0.0428, 0.0872], ["O", 0.4746, 0.5947, 0.0357], ["O", 0.2327, 0.128, 0.6409], ["O", 0.8362, 0.5242, 0.0202], ["Ga", 0.8962, 0.2383, 0.7865], ["O", 0.8346, 0.8536, 0.6263], ["O", 0.4364, 0.9929, 0.53], ["La", 0.2393, 0.0246, 0.4654], ["O", 0.5937, 0.2984, 0.4453], ["O", 0.0614, 0.2353, 0.4418], ["O", 0.9224, 0.3331, 0.9105], ["O", 0.8344, 0.8631, 0.8993], ["Ga", 0.2419, 0.3738, 0.2615], ["O", 0.7043, 0.0898, 0.6151], ["O", 0.339, 0.4869, 0.5588], ["O", 0.7564, 0.7669, 0.1164], ["O", 0.0875, 0.4523, 0.6578], ["La", 0.7089, 0.2239, 0.3064], ["O", 0.0257, 0.232, 0.7019], ["O", 0.3333, 0.3732, 0.8834], ["La", 0.4491, 0.3562, 0.0466], ["O", 0.3912, 0.8319, 0.0878], ["O", 0.8422, 0.0805, 0.3755], ["O", 0.0829, 0.9743, 0.7815], ["O", 0.0648, 0.9813, 0.3344], ["O", 0.8978, 0.607, 0.7896]]}, "structure_after_r2scan": {"lattice_angstrom": [[11.763, -0.015, -0.043], [-0.015, 11.647, -0.204], [-0.043, -0.204, 12.111]], "sites_fractional": [["O", 0.6353, 0.5092, 0.2786], ["Ga", 0.0976, 0.6204, 0.2521], ["La", 0.4805, 0.0315, 0.1347], ["O", 0.3637, 0.1615, 0.0306], ["Ga", 0.4837, 0.9631, 0.3849], ["O", 0.4161, 0.7362, 0.5969], ["La", 0.3619, 0.1543, 0.8051], ["Ga", 0.9908, 0.0972, 0.4164], ["O", 0.1095, 0.7818, 0.9205], ["La", 0.4823, 0.4379, 0.3918], ["La", 0.9257, 0.7028, 0.9718], ["O", 0.0165, 0.0199, 0.5498], ["O", 0.8429, 0.1067, 0.865], ["O", 0.3827, 0.4442, 0.2051], ["O", 0.825, 0.3761, 0.4013], ["La", 0.7988, 0.5732, 0.3826], ["O", 0.56, 0.1543, 0.8125], ["O", 0.6408, 0.6177, 0.5113], ["La", 0.1795, 0.8883, 0.1858], ["O", 0.17, 0.3124, 0.1365], ["O", 0.6084, 0.861, 0.6572], ["La", 0.7298, 0.6919, 0.6792], ["O", 0.5678, 0.833, 0.4078], ["O", 0.6403, 0.6641, 0.854], ["O", 0.0866, 0.5319, 0.9615], ["O", 0.3892, 0.9243, 0.7734], ["O", 0.9003, 0.5658, 0.5526], ["O", 0.5905, 0.94, 0.9784], ["O", 0.5908, 0.0418, 0.3096], ["La", 0.2364, 0.318, 0.5476], ["La", 0.2102, 0.8203, 0.7561], ["La", 0.7434, 0.4687, 0.8449], ["O", 0.2107, 0.8591, 0.5527], ["O", 0.8259, 0.2936, 0.1546], ["O", 0.4168, 0.6408, 0.3804], ["O", 0.9522, 0.5749, 0.2263], ["La", 0.3818, 0.6592, 0.192], ["O", 0.1024, 0.6876, 0.6405], ["La", 0.0001, 0.9962, 0.9506], ["La", 0.4136, 0.4893, 0.7407], ["O", 0.5926, 0.4503, 0.715], ["O", 0.152, 0.1879, 0.9079], ["O", 0.3099, 0.3001, 0.374], ["La", 0.9992, 0.8177, 0.5162], ["Ga", 0.2083, 0.1804, 0.0502], ["O", 0.3984, 0.2913, 0.6684], ["La", 0.6879, 0.9977, 0.786], ["La", 0.6726, 0.5751, 0.1078], ["Ga", 0.4548, 0.8881, 0.6387], ["O", 0.1799, 0.5071, 0.3221], ["La", 0.2488, 0.6546, 0.4901], ["La", 0.1233, 0.3699, 0.848], ["O", 0.5772, 0.2106, 0.1353], ["La", 0.7294, 0.21, 0.0153], ["O", 0.8485, 0.7956, 0.3891], ["O", 0.7931, 0.0269, 0.0956], ["La", 0.9228, 0.3469, 0.5519], ["La", 0.7257, 0.9431, 0.4965], ["O", 0.1331, 0.7429, 0.3445], ["O", 0.795, 0.3198, 0.7074], ["O", 0.3074, 0.6593, 0.8677], ["O", 0.1907, 0.6683, 0.127], ["La", 0.8697, 0.9093, 0.2376], ["Ga", 0.7338, 0.8963, 0.0223], ["O", 0.3493, 0.9675, 0.304], ["O", 0.6328, 0.3953, 0.9855], ["Ga", 0.5202, 0.7074, 0.4802], ["O", 0.9955, 0.8573, 0.1062], ["La", 0.4818, 0.7646, 0.9275], ["Ga", 0.0799, 0.0845, 0.6785], ["La", 0.6008, 0.2566, 0.6372], ["Ga", 0.0001, 0.5774, 0.6739], ["Ga", 0.1882, 0.6525, 0.9681], ["La", 0.9671, 0.4101, 0.104], ["O", 0.1425, 0.0466, 0.0889], ["O", 0.4882, 0.6044, 0.0485], ["O", 0.2263, 0.1292, 0.6425], ["O", 0.8358, 0.5363, 0.0169], ["Ga", 0.8873, 0.2339, 0.796], ["O", 0.8365, 0.8416, 0.6226], ["O", 0.4371, 0.9981, 0.5307], ["La", 0.237, 0.0195, 0.4681], ["O", 0.5891, 0.2918, 0.4475], ["O", 0.0635, 0.2308, 0.4568], ["O", 0.9168, 0.3323, 0.917], ["O", 0.8285, 0.8689, 0.9024], ["Ga", 0.2481, 0.3773, 0.2579], ["O", 0.7111, 0.0883, 0.623], ["O", 0.3405, 0.491, 0.5554], ["O", 0.7497, 0.7716, 0.1109], ["O", 0.0867, 0.4421, 0.6619], ["La", 0.7104, 0.2275, 0.3075], ["O", 0.0135, 0.2229, 0.7103], ["O", 0.3307, 0.3694, 0.8785], ["La", 0.4503, 0.3547, 0.0425], ["O", 0.3865, 0.8359, 0.0936], ["O", 0.8414, 0.0803, 0.3763], ["O", 0.0835, 0.9713, 0.7777], ["O", 0.0679, 0.9846, 0.3336], ["O", 0.8959, 0.605, 0.7843]]}, "run_times": ["r²SCAN and HSE06 on the channel's crystal in our DFT code (8 atoms): 8 s on 16 vCPUs (Intel Xeon).", "melt, quench and vibrations of the glass with PET-MAD, 6 runs (100 atoms): 1,603 to 2,159 s each on 4 vCPUs (AMD EPYC).", "r²SCAN relaxation of the glass in our DFT code, 6 runs (100 atoms): 119 to 457 s each on 16 vCPUs (AMD EPYC, Intel Xeon).", "levels of the glass in our DFT code, once with HSE06 and twice with dielectric-dependent PBE0, 6 runs (100 atoms): 349 to 1,596 s each on 16 vCPUs (AMD EPYC, Intel Xeon).", "melt and quench of the insulator on the channel with PET-MAD, 10 runs (270 atoms): 560 to 1,068 s each on 16 vCPUs (AMD EPYC, Intel Xeon).", "r²SCAN relaxation of the stack in our DFT code, 10 runs (366 atoms): 232 to 871 s each on 16 vCPUs (Intel Xeon)."]}